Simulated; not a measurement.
{"formula": "YbIrSb", "space_group": "Pnma", "property": "Bader charges", "method": {"name": "r²SCAN, with Bader's analysis of the density", "program": "our DFT code", "known_error": "In our tests on over 100 crystals, our DFT code's and VASP's mean charges of an element differed by 0.01 e in the median, and by about 0.3 e at most, in perchlorates, where our DFT code's match a calculation with all the electrons."}, "notes": ["A Bader charge is not an oxidation state: in a salt it's usually smaller, and in an alloy it also counts how the atoms share the space.", "Our own script averages the atoms' charges, and gives any maximum of the density on a bond between two like atoms of a non-metal or metalloid to those atoms.", "Electrons between the atoms, as in an electride, count as an atom's unless the density has a maximum there.", "The values leave out spin–orbit coupling.", "The remaining notes are on the crystal's structure and ground state.", "r²SCAN binds trivalent Yb too weakly, by about 0.6 eV for each Yb atom beyond its usual error, and divalent YbCl₂ by 0.4, in our tests against measurement. It also puts Yb's filled 4f levels too high, which narrows the gap of a compound of divalent Yb or closes it."], "caution": "The crystal's structure or ground state is in some doubt; see the notes after the results.", "values": {"mean_charges_e": {"Yb": 1.47, "Ir": -1.46, "Sb": -0.02}, "mean_basin_volumes_Å3": {"Yb": 15.5, "Ir": 25.4, "Sb": 22.1}}, "structure": {"cell": {"a": 7.158, "b": 4.539, "c": 7.771}, "sites": [["Yb", "4c", 0.0129, 0.25, 0.1956], ["Ir", "4c", 0.2965, 0.25, 0.9106], ["Sb", "4c", 0.1813, 0.25, 0.5866]], "relaxed_in": "r²SCAN", "starting_structure": "a calculated one from the Materials Project"}, "ground_state": {"method": "r²SCAN", "program": "our DFT code", "energy_above_hull_meV_per_atom": 0, "magnetic_order": "ferromagnetic", "kind_of_order_is_decided_in_this_method": false}, "notes_on_the_results": {"notes": ["The remaining notes are on the crystal's structure and ground state.", "The magnetic order is undecided, since the lowest states are too close to rank with confidence. DFT often gives a metal weak moments that the real one lacks, so this one's may not be real.", "Spin–orbit coupling takes the ground state's density of states at the Fermi level from 1.48 to 2.21 per eV per atom. So large a change may come from a sharp peak, and is then unreliable.", "Spin–orbit coupling takes the ground state's largest spin moment from 0.28 to 0.19 μB."]}, "run_times": {"this_property": ["Our DFT code, r²SCAN single point with Bader charges (12 atoms, 360 k-points, spin-polarised): 2.2 min on 16 vCPUs (AMD EPYC)."]}}